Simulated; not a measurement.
{"formula": "SmCrS3", "space_group": "Pnma", "property": "effective masses", "method": {"name": "r²SCAN without spin–orbit coupling or phonons, as the bare bands' conductivity masses, averaged over each edge's carriers at 300 K", "program": "Our DFT code and BoltzTraP2 26.3.1", "known_error": "We have no test on magnets, whose masses depend strongly on the functional."}, "notes": ["A carrier's mass is the harmonic mean over directions.", "The distance to the next band is the least at one k-point, among the states within 0.1 eV of the edge.", "Real 4f levels, which are left out, can lie within the gap, and then take the place of a band edge.", "The moments are held in their order, which a real crystal may have lost at 300 K. Another order, even of nearly the same energy, can halve or double a heavy mass.", "The remaining notes are on the crystal's structure and ground state.", "The measured crystal that matches it was made under high pressure, and may be only metastable at normal pressure.", "Sm is calculated as trivalent, with its 4f electrons held in the core, so their moment and levels are left out. Its PAW file is pslibrary's, regenerated with an added f projector that was set by agreement with VASP.", "Sm's empty 4f level may really lie below the conduction band, and narrow the gap.", "r²SCAN can choose the wrong magnetic order, or give one to a crystal that really has none."], "caution": "The crystal's structure or ground state is in some doubt; see the notes after the results.", "values": {"electron_mass_mₑ": 0.52, "electron_masses_by_direction_mₑ": {"along b": 0.35, "along a": 0.57, "along c": 0.82}, "electron_density_of_states_mass_mₑ": 0.53, "effective_density_of_conduction_states_at_300_K_per_cm3": 9.6e+18, "conduction_bottom_at": "Γ", "distance_to_the_next_conduction_band_of_its_spin_eV": 0.4, "hole_mass_mₑ": 0.57, "hole_masses_by_direction_mₑ": {"along b": 0.35, "along a": 0.49, "along c": 2.5}, "hole_density_of_states_mass_mₑ": 0.72, "effective_density_of_valence_states_at_300_K_per_cm3": 1.5e+19, "valence_top_at": "Γ", "distance_to_the_next_valence_band_of_its_spin_eV": 0.0}, "structure": {"cell": {"a": 7.668, "b": 3.749, "c": 13.037}, "sites": [["Sm", "4c", 0.0908, 0.25, 0.1712], ["Cr", "4c", 0.345, 0.25, 0.949], ["S", "4c", 0.1943, 0.25, 0.7894], ["S", "4c", 0.3394, 0.25, 0.5058], ["S", "4c", 0.4833, 0.25, 0.1113]], "relaxed_in": "r²SCAN", "starting_structure": "a measured one from the Crystallography Open Database"}, "ground_state": {"method": "r²SCAN", "program": "our DFT code", "energy_above_hull_meV_per_atom": 0, "magnetic_order_without_4f_moments": "antiferromagnetic"}, "notes_on_the_results": {"notes": ["The remaining notes are on the crystal's structure and ground state.", "Against the structure on which the magnetic orders were first compared, the lowest one's relaxation strains the crystal by up to 1.6% and shifts atoms by up to 0.07 Å.", "Without a U, the gap in r²SCAN of a compound with moments on an open d shell can be several times too narrow."]}, "run_times": {"this_property": ["Our DFT code, r²SCAN single point with band energies, 6 runs (20 atoms, 112 k-points, spin-polarised): from 32 s (bands at 40 k-points) to 2.4 min (bands at 320 k-points) on 16 vCPUs (AMD EPYC), summing to 7.9 min.", "BoltzTraP2, band interpolation and Boltzmann transport (20 atoms, 8 bands, 391 irreducible k-points): 8 s on 4 vCPUs (Intel Xeon).", "Together these used 2.1 vCPU-hours."]}}